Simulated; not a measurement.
{"formula": "YCo2P2", "space_group": "I4/mmm", "property": "relaxed structure and formation energy", "method": {"name": "r²SCAN", "program": "dft", "known_error": "On magnetic metals in our tests, it missed measured formation enthalpies by 0.08 eV per atom and volumes by 2% on average. Its competing phases and elements may have used any of our builds. Put on one zero, their energies agreed within 0.13 meV per atom in nine of ten, but about one magnetic run in fifty ended in another state."}, "notes": ["A learned potential took the relaxation's first steps, and DFT finished it. No distortion of lower symmetry was looked for, except any that an order of spins or orbitals brings, so the crystal may be unstable against one.", "The hull is built from a list of measured and predicted phases of these elements, in the same method. Most of those were relaxed by a learned potential and then loosely by DFT, which in a few left the potential's cell as it was.", "In our tests the cohesive energies of 22 transition metals missed by 0.4 eV per atom on average, and a compound carries its elements' errors in proportion.", "The states at the Fermi level are averaged over about 0.1 eV.", "The formation energy is relative to hcp Y (ferromagnetic in r²SCAN, unlike the real metal; the moments lower that metal by about 40 meV per Y atom), ferromagnetic fcc Co (lower in r²SCAN than its usual form) and black P (measured enthalpies usually start from red P or else from white P, which lies higher).", "Our list of phases has no other structure of this formula, so none was compared.", "r²SCAN puts the magnetic metals Cr, Fe and Co too low in energy beside many of their compounds, so one that has been made can seem unstable, most of all where that element is among its competing phases. In our tests, the formation energies of CoSb, Co₂P, Zr₂Co, HfCo₂, FeGe, FeSi and Cr₃Si lay about 0.1 to 0.2 eV per atom above measured ones, but those of Pt's alloys with Cr or Fe (CrPt₃, FePt, FePt₃ and Fe₃Pt) lay about as far below.", "r²SCAN can give a metal moments that are too large, or that the real one lacks, and can choose the wrong order."], "caution": "Some of these results are doubtful; see the notes after them.", "structure": {"cell": {"a": 3.839, "c": 9.314}, "sites": [["Y", "2a", 0, 0, 0], ["Co", "4d", 0, 0.5, 0.25], ["P", "4e", 0, 0, 0.3709]], "relaxed_in": "r²SCAN", "before_relaxation": {"source": "a calculated one from the Open Quantum Materials Database", "space_group": "I4/mmm", "cell": {"a": 3.829, "c": 9.419}, "sites": [["Y", "2a", 0, 0, 0], ["Co", "4d", 0, 0.5, 0.25], ["P", "4e", 0, 0, 0.3729]]}}, "values": {"formation_energy_eV_per_atom": -1.033, "energy_above_hull_meV_per_atom": 0, "cohesive_energy_eV_per_atom": 5.1, "band_gap_eV": 0.0, "states_at_fermi_level_per_eV_per_atom": 0.4, "unenhanced_sommerfeld_coefficient_mJ_per_K2_per_mol_of_atoms": 0.93, "density_g_per_cm3": 6.5, "volume_Å3_per_atom": 13.73, "magnetic_order": "antiferromagnetic", "kind_of_order_is_decided_in_this_method": false, "net_moment_μB_per_formula_unit": 0.0, "dimensions_of_bonding": 3, "is_polar": false, "nearest_neighbours_Å": {"Co–P": 2.23, "Y–P": 2.97}, "neighbours": {"Y": "8 P at 2.97 Å and 8 Co at 3.02 Å [2 more P at 3.45 Å]", "Co": "4 P at 2.23 Å, 4 Co at 2.71 Å and 4 Y at 3.02 Å [CoP₄ tetrahedron, angles 105 to 119°]", "P": "4 Co at 2.23 Å, 1 P at 2.41 Å and 4 Y at 2.97 Å"}, "shortest_distances_of_other_pairs_Å": {"Y–Y": 3.84}, "lowest_mixture_of_other_formulas": [{"formula": "YCo5P3", "space_group": "Pnma", "share_of_atoms": 0.6, "formation_energy_eV_per_atom": -0.772, "structure_is_from": "the Materials Project"}, {"formula": "YP", "space_group": "Fm-3m", "share_of_atoms": 0.267, "formation_energy_eV_per_atom": -1.872, "structure_is_from": "the Materials Project"}, {"formula": "CoP", "space_group": "Pnma", "share_of_atoms": 0.133, "formation_energy_eV_per_atom": -0.505, "structure_is_from": "the Materials Project"}], "energy_above_that_mixture_meV_per_atom": -3}, "notes_on_the_results": {"notes": ["Through its 8 P, Y shares faces with 4 Y, edges with 4 Y and 8 Co, and corners with 16 Co. Through its 4 P, Co shares edges with 4 Y and 4 Co, and corners with 8 Y and 4 Co (Co–P–Co 119°).", "The relaxed crystal is itself among the listed phases, one built by analogy with a form of SmCo₂P₂.", "The magnetic order is undecided, since the lowest states are too close to rank with confidence."]}, "run_times": {"relaxation_and_ground_state": ["The learned potential PET-OMat, first guess at the structure, which DFT may not use (5 atoms): 10 s on 4 vCPUs (AMD EPYC).", "r²SCAN single point, 9 runs: from 7 s (5 atoms, 147 k-points, spin-polarised) to 32 s (10 atoms, 256 k-points, spin-polarised, light settings) on 4 vCPUs, summing to 2.6 min.", "r²SCAN single point, 5 runs (spin-polarised): from 6 s (10 atoms, 256 k-points, light settings) to 18 s (10 atoms, 672 k-points) on 16 vCPUs, summing to 65 s.", "r²SCAN relaxation (5 atoms, 576 k-points, spin-polarised, 5 steps): 19 s on 4 vCPUs (Intel Xeon).", "r²SCAN relaxation, 3 runs (10 atoms, spin-polarised): from 20 s (288 k-points, 5 steps) to 36 s (672 k-points, 5 steps) on 16 vCPUs (Intel Xeon), summing to 79 s.", "r²SCAN single point, 2 runs (spin-polarised, light settings): 24 s (5 atoms, 512 k-points) and 41 s (10 atoms, 256 k-points) on 4 vCPUs (Intel Xeon).", "r²SCAN single point with band energies (10 atoms, 784 k-points, bands at 160 k-points, spin-polarised): 25 s on 16 vCPUs (Intel Xeon).", "Together these used 62 vCPU-minutes."]}}